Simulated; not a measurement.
{"formula": "Ba2TmNbO6", "space_group": "Fm-3m", "property": "refractive index and optical absorption", "method": {"name": "r²SCAN by independent particles, moved to HSE06's gap, without excitons, local fields, phonons or spin–orbit coupling", "program": "our DFT code"}, "notes": ["The 4f electrons of Tm are held in the core, so every transition from or to them is missing, and the real crystal can absorb light below these onsets.", "The onsets share the error of HSE06's gap. In our tests on 35 oxides of early transition metals to which it gave over 4 eV, HSE06's gap was always wider than the measured one, mostly an edge of absorption, by 1.0 eV on average.", "The remaining notes are on the crystal's structure and ground state.", "Tm is calculated as trivalent, with its 4f electrons held in the core, so their moment and levels are left out. Its PAW file is pslibrary's, regenerated with an added f projector that was set by agreement with VASP.", "Tm's empty 4f level may really lie below the conduction band, and narrow the gap.", "The gap in r²SCAN is usually too narrow, unless a real 4f level lies inside it."], "values": {"refractive_index_at_long_wavelengths": 2.06, "electronic_permittivity": 4.24, "refractive_index_at_589_nm": 2.11, "abbe_number": 31, "onset_of_direct_absorption_at_1_per_μm_eV": 4.73, "onset_above_band_gap_eV": 0.23, "onset_of_direct_absorption_at_10_per_μm_eV": 4.95, "direct_absorption_at_589_nm_per_μm": 0, "efficiency_of_an_ideal_solar_cell_0.5_μm_thick_by_direct_absorption_percent": 0.0}, "structure": {"cell": {"a": 8.396}, "sites": [["Ba", "8c", 0.25, 0.25, 0.25], ["Tm", "4a", 0, 0, 0], ["Nb", "4b", 0.5, 0.5, 0.5], ["O", "24e", 0.2622, 0, 0]], "relaxed_in": "r²SCAN", "starting_structure": "a calculated one from the Materials Project"}, "ground_state": {"method": "r²SCAN", "program": "our DFT code", "energy_above_hull_meV_per_atom": 0, "magnetic_order_without_4f_moments": "none"}, "notes_on_the_results": {"notes": ["Every transition is moved up by 0.97 eV, which makes the least direct gap 4.50 eV, as in HSE06. That is also its band gap.", "The transition across r²SCAN's least direct gap, at Γ, is forbidden or nearly so: its Kane energy 2|p|²/m is under 0.01 eV. The first transition at that point whose mean Kane energy is 1 eV or more lies 0.23 eV higher.", "Up to 11 eV, the mean ε₂, smoothed, has peaks of 6.6 at 6.2 eV and 6.3 at 9.6 eV."], "on_the_method": {"known_error": "We have no test with 4f electrons held in the core, and in our tests on 54 other crystals with direct gaps over 1.2 eV, it missed the refractive index measured below the gap by 3% on average."}}, "run_times": {"this_property": ["Our DFT code, HSE06 single point (10 atoms, 4×4×4 k-mesh): 16 s on 16 vCPUs (AMD EPYC).", "Our DFT code, r²SCAN single point with independent-particle optics, 2 runs (10 atoms, 5×5×5 k-mesh): 7 s (1 k-point for the optics, 39 empty bands) and 1.7 min (52 empty bands) on 4 vCPUs (AMD EPYC).", "Together these used 12 vCPU-minutes."]}}